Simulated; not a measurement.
{"formula": "Cu3Zn", "space_group": "I4/mmm", "property": "orbital make-up of the electronic states", "method": {"name": "r²SCAN, with Löwdin's projections of the states", "program": "our DFT code", "known_error": "In our tests on 61 crystals, our DFT code and VASP agreed within 0.05 eV on a centre and 1 point on a share nine times in ten, but another choice of orbitals often changes a share by 10 to 60% of itself, and typically moves a centre by 0.1 eV, or by 0.3 for an early metal's d and 0.7 for a metal's p."}, "notes": ["Our DFT code projects the states on free atoms' orbitals, made orthogonal by Löwdin's method, and our own script averages over energy, so counts and shares are approximate.", "A shell's centre is the mean energy of the middle 80% of its filled states, over all its element's atoms, and its marks are the means around their 10% and 90% points. Its count includes its share of the bonds, so a formally empty shell has one too.", "In our tests against measurement (in arXiv:1505.05245 and arXiv:2007.11150), r²SCAN put the d states of Zn and Cd 1.6 to 3.2 eV too high.", "Energies are from the Fermi level, and states are counted down to −12 eV, or −17 for Zn 3d. A shell may have gaps between its marks, so its centre is a mean and needn't be a level. Weight in a distant band can pull a mark far out, and the centre too.", "Densities of states are of both spins, and are converged to about 5%, except beside narrow peaks and in dips. Those at the Fermi level are averaged over about 0.1 eV, so beside a steep edge they take in its tail."], "caution": "Some of these results are doubtful; see the notes after them.", "values": {"filled_shells": {"Cu 3d": {"electrons_per_atom": 9.8, "centre_eV": -3.22, "lower_mark_eV": -4.5, "upper_mark_eV": -2.1}, "Zn 3d": {"electrons_per_atom": 10.0, "centre_eV": -7.71, "lower_mark_eV": -7.9, "upper_mark_eV": -7.0}}, "states_at_the_fermi_level_per_eV_per_atom": 0.24, "mean_states_per_eV_per_atom_in_ranges_from_the_fermi_level": {"−1.5 to 0 eV": 0.31, "−0.3 to 0 eV": 0.25, "0 to 0.3 eV": 0.24, "0 to 1.5 eV": 0.25}, "shares_at_the_fermi_level_percent": {"Cu 3d": 23, "Zn 3d": 1, "the rest": 76}, "states_at_the_fermi_level_per_eV_per_atom_of_its_element": {"Cu 3d": 0.073, "Zn 3d": 0.007}}, "structure": {"cell": {"a": 3.619, "c": 14.549}, "sites": [["Cu", "4c", 0, 0.5, 0], ["Cu", "4d", 0, 0.5, 0.25], ["Cu", "4e", 0, 0, 0.1233], ["Zn", "4e", 0, 0, 0.3736]], "relaxed_in": "r²SCAN", "starting_structure": "a calculated one from the Alexandria database"}, "ground_state": {"method": "r²SCAN", "program": "our DFT code", "energy_above_hull_meV_per_atom": 0, "magnetic_order": "none"}, "notes_on_the_results": {"notes": ["Within 1.5 eV of the Fermi level the density of states, per eV and atom and averaged over about 0.1 eV, is highest (0.42) at the lower end of that range. Within 1.5 eV of the Fermi level it is lowest (0.22) at the upper end of that range.", "The rest of the states lies in shells that aren't named, such as most elements' outer s, or in no orbital, as between the atoms. At the Fermi level it is so large that the named shells are a poor description. Most metals' empty p shells aren't projected on, so their neighbours' counts and shares take in part of that weight."]}, "run_times": {"this_property": ["Our DFT code, r²SCAN single point with density of states (8 atoms, 10×10×10 k-mesh, 19×19×19 k-mesh for the density of states): 21 s on 16 vCPUs (AMD EPYC)."]}}